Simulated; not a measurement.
{"formula": "RbK2Na3Br6", "space_group": "C2/m", "property": "band gap", "method": {"name": "HSE06, without phonons or spin–orbit coupling, but for the values that name the coupling", "program": "dft"}, "notes": ["The change that spin–orbit coupling makes to the gap is from HSE06 made self-consistent with it."], "structure": {"cell": {"a": 19.425, "b": 4.398, "c": 8.944, "beta": 104.45}, "sites": [["Rb", "2a", 0, 0, 0], ["K", "4i", 0.333, 0, 0.6657], ["Na", "2c", 0, 0, 0.5], ["Na", "4i", 0.3335, 0, 0.1688], ["Br", "4i", 0.1613, 0, 0.5971], ["Br", "4i", 0.1757, 0, 0.0707], ["Br", "4i", 0.4939, 0, 0.2745]], "relaxed_in": "r²SCAN+rVV10", "starting_structure": "a calculated one from the Alexandria database"}, "values": {"band_gap_eV": 5.47, "gap_type": "direct", "valence_top_at": "Γ", "conduction_bottom_at": "Γ", "least_direct_gap_eV": 5.47, "band_gap_with_spin_orbit_eV": 5.29, "least_direct_gap_with_spin_orbit_eV": 5.29}, "ground_state": {"method": "r²SCAN+rVV10", "program": "dft", "energy_above_hull_meV_per_atom": 21, "band_gap_eV": 4.87, "magnetic_order": "none"}, "notes_on_the_results": {"on_the_method": {"known_error": "In our tests on ten ionic halides to which it gave 4 to 6 eV, HSE06 was 1.1 to 2.6 eV narrower than the measured band gap."}}, "run_times": {"this_property": ["HSE06 single point with band energies (12 atoms, 15 k-points, bands at 5 k-points): 10 s on 16 vCPUs (Intel Xeon).", "r²SCAN+SOC single point with band energies (12 atoms, 25 k-points, with a search for the band edges over many further k-points): 18 s on 16 vCPUs (Intel Xeon).", "HSE06+SOC single point (12 atoms, 15 k-points): 78 s on 16 vCPUs (Intel Xeon).", "r²SCAN single point, 2 runs (12 atoms): 12 s (24 k-points) and 18 s (120 k-points) on 4 vCPUs (Intel Xeon).", "r²SCAN single point with band energies (12 atoms, 24 k-points, bands at 64 k-points): 9 s on 16 vCPUs (Intel Xeon).", "r²SCAN single point with band energies (12 atoms, 24 k-points, bands at 5 k-points): 17 s on 4 vCPUs (Intel Xeon).", "Together these used 34 vCPU-minutes."]}}